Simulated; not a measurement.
{"formula": "YCoRu2C", "space_group": "P4/mmm", "property": "electric field gradients and quadrupole couplings", "method": {"name": "r²SCAN", "program": "dft", "known_error": "In our tests on 74 crystals, none a known magnet or with a U, 83 quadrupole couplings lay typically 10% from the measured ones, but small ones can be far off, and in four salts with nearly degenerate d orbitals Fe's Mössbauer splittings were mostly 1.6 to 3 times too large."}, "notes": ["The gradients are for atoms at rest. Vzz is the tensor's principal value of largest size. A coupling is the size of eQVzz/h, for the isotope's tabulated quadrupole moment Q (Stone, IAEA, INDC(NDS)-0833, 2021).", "The gradients are those of the magnetic state, whose order, uneven filling of the orbitals or slight distortion can give a site a gradient or an asymmetry that the structure's symmetry forbids. Where it makes a site's atoms differ, the largest is given. An NQR line leaves out the hyperfine field of that order, which would split it.", "The remaining notes are on the crystal's structure and ground state.", "r²SCAN puts the magnetic metals Cr, Fe and Co too low in energy beside many of their compounds, so one that has been made can seem unstable, most of all where that element is among its competing phases.", "r²SCAN can give a metal moments that are too large, or that the real one lacks, and can choose the wrong order."], "caution": "Some of these results are doubtful; see the notes after them.", "structure": {"cell": {"a": 4.161, "c": 3.918}, "sites": [["Y", "1a", 0, 0, 0], ["Co", "1c", 0.5, 0.5, 0], ["Ru", "2e", 0, 0.5, 0.5], ["C", "1d", 0.5, 0.5, 0.5]], "relaxed_in": "r²SCAN", "starting_structure": "a calculated one from the Alexandria database"}, "values": {"sites": {"Y": {"Vzz_1e21_V_per_m2": -2.23, "asymmetry": 0.0}, "Co": {"Vzz_1e21_V_per_m2": -1.25, "asymmetry": 0.0, "Vzz_axis": "along c (towards a neighbouring C)", "isotope": "59Co", "quadrupole_coupling_size_MHz": 12.7, "highest_NQR_line_MHz": 2.73}, "Ru": {"Vzz_1e21_V_per_m2": 6.55, "asymmetry": 0.78, "isotope": "101Ru", "quadrupole_coupling_size_MHz": 72.9, "highest_NQR_line_MHz": 20.0}, "C": {"Vzz_1e21_V_per_m2": 0.6, "asymmetry": 0.0}}}, "ground_state": {"method": "r²SCAN", "program": "dft", "energy_above_hull_meV_per_atom": 74, "magnetic_order": "antiferromagnetic"}, "notes_on_the_results": {"notes": ["By Löwdin's projections, Co's d orbitals hold 7.71 electrons, and dxy + dx²−y² − (dxz + dyz)/2 − dz² is +0.25, with z along the axis of Vzz. These counts move charge from anions to cations, so they compare only between sites with like neighbours, and to about 0.03 electron. A positive imbalance makes Vzz more positive, but uneven p orbitals, which aren't counted, often outweigh it.", "At Y, Ru and C, a coarser mesh of k-points may change the gradient by up to a quarter, or by 0.04 × 10²¹ V/m² where it is small."]}, "run_times": {"this_property": ["r²SCAN single point with electric field gradients, 2 runs (10 atoms, spin-polarised): 66 s (1,408 k-points) and 98 s (2,744 k-points) on 16 vCPUs (Intel Xeon).", "r²SCAN single point (10 atoms, 648 k-points, spin-polarised): 2.1 min on 4 vCPUs (Intel Xeon).", "Together these used 52 vCPU-minutes."]}}